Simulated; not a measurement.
{"formula": "Ag2Pd(NO2)4", "space_group": "P2_1/c", "property": "spin–orbit splittings at the band edges", "method": {"name": "r²SCAN with spin–orbit coupling", "program": "dft", "known_error": "In our tests on 11 semiconductors with no atom heavier than tellurium, r²SCAN's split-off energies were typically 5% under the measured ones (in Carrier and Wei, arXiv:cond-mat/0403409), while its gaps are usually too narrow, and its spin splittings have had only one test against measurement (Sakano et al., arXiv:1205.3005)."}, "notes": ["The bands, and so the gap, were made self-consistent with spin–orbit coupling, with no atom moved.", "The crystal has an inversion, which with time reversal keeps every level twofold, so no band's spins are split.", "Coordinates of k are in the reciprocal axes of the conventional cell.", "The remaining notes are on the crystal's structure and ground state.", "r²SCAN puts Cu's and Ag's filled d levels too high, so such a compound's gap is typically 0.8 to 1.5 eV too narrow, and can close."], "values": {"r²SCAN_gap_without_the_coupling_eV": 2.17, "r²SCAN_gap_with_the_coupling_eV": 2.15, "valence_top_at": "near k = (0.42, 0, −0.04)", "conduction_bottom_at": "zone-boundary point k = (0.5, 0, 0)", "valence_spin_splitting_meV": 0, "valence_spin_splitting_coefficient_α_eV_Å": 0, "conduction_spin_splitting_meV": 0, "conduction_spin_splitting_coefficient_α_eV_Å": 0}, "structure": {"cell": {"a": 7.581, "b": 14.818, "c": 8.542, "beta": 124.35}, "sites": [["Ag", "4e", 0.1437, 0.1593, 0.0726], ["Ag", "4e", 0.2767, 0.5814, 0.2688], ["Pd", "4e", 0.2956, 0.6304, 0.8388], ["N", "4e", 0.0682, 0.5351, 0.772], ["N", "4e", 0.1404, 0.7177, 0.908], ["N", "4e", 0.4453, 0.5454, 0.7597], ["N", "4e", 0.4678, 0.2211, 0.5811], ["O", "4e", 0.0351, 0.6869, 0.9649], ["O", "4e", 0.0914, 0.0182, 0.3916], ["O", "4e", 0.1016, 0.0326, 0.8902], ["O", "4e", 0.1397, 0.6993, 0.3864], ["O", "4e", 0.2945, 0.2127, 0.4297], ["O", "4e", 0.4552, 0.0367, 0.2944], ["O", "4e", 0.4677, 0.0749, 0.8151], ["O", "4e", 0.5045, 0.717, 0.3084]], "relaxed_in": "r²SCAN", "starting_structure": "a calculated one from the Materials Project"}, "ground_state": {"method": "r²SCAN", "program": "dft", "energy_above_hull_meV_per_atom": 71, "magnetic_order": "none"}, "notes_on_the_results": {"notes": ["Without the coupling, neither edge is a threefold level that lies clear of the other bands, so no split-off energy is given."]}, "run_times": {"this_property": ["r²SCAN+SOC single point with band energies (60 atoms, 12 k-points, with a search for the band edges over many further k-points): 57 s on 16 vCPUs (AMD EPYC)."]}}